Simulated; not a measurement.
{"formula": "SnNb2O6", "space_group": "C2/c", "property": "an insulator's quasiparticle gap, as photoemission measures it", "method": {"name": "G₀W₀, starting from the crystal as relaxed in r²SCAN", "program": "dft", "settings": {"start": "PBE"}, "as_run": ["G₀W₀ from PBE, by the DFT code, on the structure that r²SCAN relaxed in the DFT code, with the screening's full dependence on frequency and without spin–orbit coupling or phonons."], "by_quantity": ["band gap, least direct gap: G₀W₀ from PBE"], "in_general": "One step of many-body perturbation theory corrects a starting functional's band edges for screened exchange and correlation. Excitons, phonons and spin–orbit coupling, which usually lower absorption edges, are left out. Started from r²SCAN it averaged 0.1 eV above 24 simple solids' measured gaps, and started from HSE06 0.3, scattering by 0.2. From r²SCAN, shallow filled d levels left gaps too narrow, by 1.4 eV in CuCl and 0.5 in ZnO, probably partly because our basis is incomplete. The DFT code calculates the quasiparticle levels. Our own scripts extrapolate them in plane waves and k-points, interpolate the corrections onto the crystal's denser bands, and for heavy atoms may estimate spin–orbit coupling from its effect in r²SCAN.", "caveats": ["One step of GW depends on its start. From PBE it usually leaves gaps too narrow, most with shallow filled d levels, or where it more than doubles PBE's gap."]}, "notes": ["G₀W₀ from PBE, by the DFT code, on the structure that r²SCAN relaxed in the DFT code, with the screening's full dependence on frequency and without spin–orbit coupling or phonons."], "caution": "Some of these results are doubtful; see the notes after them.", "structure": {"cell": {"a": 17.168, "b": 4.892, "c": 5.586, "beta": 91.4}, "sites": [["Sn", "4e", 0, 0.2273, 0.25], ["Nb", "8f", 0.1699, 0.2407, 0.6749], ["O", "8f", 0.0729, 0.0804, 0.5931], ["O", "8f", 0.1435, 0.4605, 0.9267], ["O", "8f", 0.2192, 0.0607, 0.3508]], "relaxed_in": "r²SCAN", "starting_structure": "a measured one from the Crystallography Open Database"}, "values": {"band_gap_by_G₀W₀_from_PBE_in_eV": 3.07, "least_direct_gap_by_G₀W₀_from_PBE_in_eV": 3.19, "excess_of_the_least_direct_gap_over_the_band_gap_by_G₀W₀_from_PBE_in_eV": 0.13}, "notes_on_the_results": {"notes": ["Band gap by G₀W₀: 3.07 eV, indirect, from the zone-boundary point k = (1, 0, 0) to a point near k = (0.98, 0.27, −0.14). The least direct gap is 3.19 eV, at a point near k = (0.99, 0.21, 0.05). Here k is in the reciprocal axes of the conventional cell.", "In PBE, G₀W₀'s two edge states lie 1.76 eV apart. With bare exact exchange in place of PBE's exchange and correlation they would lie 9.5 eV apart, so screening takes back 6.5 eV. The quasiparticles' weights Z are 0.77 at the top and 0.76 at the bottom.", "Convergence: 25 k-points, with the screening and the empty bands cut off at 100 eV, give an unconverged 3.07 eV. Extrapolating the mesh, from 15 and 25 points, changes that by +0.01 eV. Extrapolating the basis, by runs with harder PAW files and cutoffs of up to 260 eV on a coarser mesh, and by a remainder that is fitted to higher cutoffs in small cells, changes it by −0.02 eV. An edge lies between the mesh's points, where the correction is interpolated. The numerical error is about ±0.06 eV, mostly from the basis.", "Spin–orbit coupling changes r²SCAN's gap by under 0.02 eV."], "on_the_method": {"caveats": ["An edge lies between the mesh's points, where the correction is interpolated. The numerical error is about ±0.06 eV, mostly from the basis."], "uncertainty_of_the_calculation": {"band gap": "0.06 eV"}}}, "run_times": {"this_calculation": ["G₀W₀@PBE quasiparticle energies with their ground state, 3 runs (18 atoms): from 2.9 min (2×2×2 k-mesh, 609 bands, 100 eV screening cutoff) to 5.7 min (2×2×2 k-mesh, 657 bands, 105 eV screening cutoff) on 4 vCPUs (Intel Xeon), summing to 13 min.", "G₀W₀@PBE quasiparticle energies with their ground state, 2 runs (18 atoms): 4.0 min (25 k-points, 609 bands, 100 eV screening cutoff) and 6.9 min (2×2×2 k-mesh, 1,213 bands, 165 eV screening cutoff) on 16 vCPUs.", "G₀W₀@PBE quasiparticle energies with their ground state (18 atoms, 2×2×2 k-mesh, 2,316 bands, 260 eV screening cutoff): 18 min on 60 vCPUs (AMD EPYC).", "r²SCAN single point with band energies, 2 runs (18 atoms, 36 k-points): 8 s (bands at 11 k-points) and 9 s (bands at 3 k-points) on 4 vCPUs (AMD EPYC).", "r²SCAN+SOC single point with band energies (18 atoms, 36 k-points, with a search for the band edges over many further k-points): 14 s on 16 vCPUs (AMD EPYC).", "Together these used 21 vCPU-hours."]}}